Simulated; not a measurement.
{"formula": "Y2BiSb", "space_group": "R-3m", "property": "surface energy and work function", "of": {"face": "(0 0 0 1)", "termination": "half a plane of Bi, with Y at 1.84 Å beneath it as cut"}, "method": {"name": "r²SCAN+rVV10 on a slab", "program": "dft", "known_error": "In our r²SCAN tests, work functions were 0.2 eV too low on average and up to 0.7 (37 faces of 16 crystals), and five elements' mean surface energies within 21% of measurement; compounds' are untested."}, "notes": ["The surface stress is rough: in our test on one face of a metal, it went from 0.8 to 1.9 N/m with the mesh and the thickness.", "The cut leaves half of one plane on each side, and a face that ends in a whole plane can have very different values.", "The cut breaks 17.8 Y–Bi (3.14 Å) bonds per nm², for the two new faces together.", "The slab is bare and stoichiometric. A learned potential (PET-OMat) chose its cut and starting positions, from which r²SCAN+rVV10 relaxed it. A reconstruction may have been missed, and no other thickness was tried.", "The values leave out spin–orbit coupling."], "structure": {"cell": {"a": 4.409, "c": 21.614}, "sites": [["Y", "6c", 0, 0, 0.2483], ["Bi", "3a", 0, 0, 0], ["Sb", "3b", 0, 0, 0.5]], "relaxed_in": "r²SCAN+rVV10", "starting_structure": "a calculated one from the Alexandria database", "slab": {"atoms": 16, "thickness_A": 14.4, "surface_cell": {"a": 4.41, "b": 7.64, "gamma": 90.0}}}, "values": {"surface_energy_J_per_m2": 1.51, "work_function_eV": 4.89, "tensile_surface_stress_averaged_over_directions_N_per_m": 0.2, "outer_atoms_move_out_from_slab_middle_A": {"Bi": 0.05}}, "ground_state": {"method": "r²SCAN+rVV10", "program": "dft", "energy_above_hull_meV_per_atom": 1, "magnetic_order": "none"}, "run_times": {"this_property": ["The learned potential PET-OMat, first guess at the structure, which DFT may not use (4 atoms): 14 s on 4 vCPUs (AMD EPYC).", "The learned potential PET-OMat, screening and relaxations of candidate slabs, 3 runs (at most 112 atoms): from 24 s (1 face) to 67 s (13 faces) on 16 vCPUs (Intel Xeon), summing to 2.0 min.", "r²SCAN+rVV10 relaxation in a fixed cell, 4 runs (cell with vacuum, 5 steps): from 35 s (16 atoms, 45 k-points) to 1.9 min (32 atoms, 25 k-points) on 16 vCPUs (Intel Xeon), summing to 4.6 min.", "r²SCAN+rVV10 single point, 6 runs: from 25 s (16 atoms, 104 k-points, cell with vacuum) to 2.8 min (32 atoms, 56 k-points, cell with vacuum) on 16 vCPUs (Intel Xeon), summing to 8.2 min.", "r²SCAN+rVV10 single point (4 atoms, 1,911 k-points): 77 s on 4 vCPUs (Intel Xeon).", "Together these used 4.1 vCPU-hours.", "These runs were for 4 cuts of its faces together."]}}